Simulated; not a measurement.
{"formula": "Ni5Pd", "space_group": "Pmmn", "property": "relaxed structure and formation energy", "method": {"name": "r²SCAN", "program": "dft", "known_error": "On magnetic metals in our tests, it missed measured formation enthalpies by 0.08 eV per atom and volumes by 2% on average. Its competing phases and elements may have used any of our builds. Put on one zero, their energies agreed within 0.13 meV per atom in nine of ten, but about one magnetic run in fifty ended in another state."}, "notes": ["A learned potential took the relaxation's first steps, and DFT finished it. No distortion of lower symmetry was looked for, except any that an order of spins or orbitals brings, so the crystal may be unstable against one.", "The hull is built from a list of measured and predicted phases of these elements, in the same method. Most of those were relaxed by a learned potential and then loosely by DFT, which in a few left the potential's cell as it was.", "In our tests the cohesive energies of 22 transition metals missed by 0.4 eV per atom on average, and a compound carries its elements' errors in proportion.", "The states at the Fermi level are averaged over about 0.1 eV.", "A label such as Ni1 counts that element's sites, in the structure's order.", "The formation energy is relative to ferromagnetic fcc Ni and fcc Pd (ferromagnetic in r²SCAN, unlike the real metal; the moments lower that metal by about 10 meV per Pd atom).", "r²SCAN can give a metal moments that are too large, or that the real one lacks, and can choose the wrong order."], "values": {"formation_energy_eV_per_atom": 0.031, "energy_above_hull_meV_per_atom": 36, "cohesive_energy_eV_per_atom": 4.53, "band_gap_eV": 0.0, "states_at_fermi_level_per_eV_per_atom": 1.21, "unenhanced_sommerfeld_coefficient_mJ_per_K2_per_mol_of_atoms": 2.85, "density_g_per_cm3": 9.75, "volume_Å3_per_atom": 11.35, "magnetic_order": "ferromagnetic", "kind_of_order_is_decided_in_this_method": true, "net_moment_μB_per_formula_unit": 4.22, "dimensions_of_bonding": 3, "is_polar": false, "nearest_neighbours_Å": {"Ni–Ni": 2.44, "Ni–Pd": 2.53}, "neighbours": {"Ni1": "10 Ni (2 at 2.48, 4 at 2.49 and 4 at 2.52 Å) and 2 Pd at 2.53 and 2.54 Å [cuboctahedron]", "Ni2": "10 Ni at 2.44 to 2.62 Å and 2 Pd at 2.56 Å [cuboctahedron]", "Ni3": "9 Ni at 2.45 to 2.62 Å and 3 Pd (1 at 2.53 and 2 at 2.54 Å) [cuboctahedron]", "Pd": "12 Ni (3 at 2.53, 5 at 2.54 and 4 at 2.56 Å) [cuboctahedron]"}, "shortest_distances_of_other_pairs_Å": {"Pd–Pd": 3.54}, "lowest_mixture_of_other_formulas": [{"formula": "Ni", "share_of_atoms": 0.778}, {"formula": "NiPd3", "space_group": "P4/mmm", "share_of_atoms": 0.222, "formation_energy_eV_per_atom": -0.023, "structure_is_by_analogy": true}], "energy_above_that_mixture_meV_per_atom": 36}, "structure": {"origin_choice": 2, "cell": {"a": 3.545, "b": 7.578, "c": 5.07}, "sites": [["Ni", "2a", 0.25, 0.25, 0.1237], ["Ni", "4e", 0.25, 0.5776, 0.118], ["Ni", "4e", 0.25, 0.5839, 0.6352], ["Pd", "2a", 0.25, 0.25, 0.6252]], "relaxed_in": "r²SCAN", "before_relaxation": {"source": "a calculated one from the Alexandria database", "space_group": "Pmmn", "origin_choice": 2, "cell": {"a": 3.588, "b": 7.643, "c": 5.13}, "sites": [["Ni", "2a", 0.25, 0.25, 0.1238], ["Ni", "4e", 0.25, 0.5781, 0.118], ["Ni", "4e", 0.25, 0.5838, 0.6344], ["Pd", "2a", 0.25, 0.25, 0.6254]]}}, "notes_on_the_results": {"notes": ["Another structure of this formula, one from Alexandria in space group Cmmm, lies 3 meV per atom below the crystal, which counts as a tie, and has nearly the same volume."]}, "run_times": {"relaxation_and_ground_state": ["The learned potential PET-OMat, first guess at the structure, which DFT may not use (12 atoms): 9 s on 4 vCPUs (AMD EPYC).", "r²SCAN single point, 2 runs (12 atoms): 14 s (320 k-points, light settings) and 18 s (105 k-points, spin-polarised) on 4 vCPUs (AMD EPYC).", "r²SCAN single point, 34 runs (spin-polarised): from 9 s (12 atoms, 320 k-points, light settings) to 98 s (24 atoms, 160 k-points, light settings) on 16 vCPUs (AMD EPYC), summing to 17 min.", "r²SCAN relaxation, 4 runs (spin-polarised): from 17 s (12 atoms, 288 k-points, 4 steps) to 50 s (24 atoms, 144 k-points, 5 steps) on 16 vCPUs (AMD EPYC), summing to 2.4 min.", "r²SCAN single point, 4 runs (spin-polarised, light settings): from 89 s (12 atoms, 320 k-points) to 11 min (24 atoms, 160 k-points) on 16 vCPUs (AMD EPYC), summing to 21 min.", "r²SCAN single point with band energies (12 atoms, 660 k-points, bands at 275 k-points, spin-polarised): 41 s on 16 vCPUs (AMD EPYC).", "Together these used 11 vCPU-hours."]}}